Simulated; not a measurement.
{"formula": "CaFePdAs2", "space_group": "I-4m2", "property": "magnetic ground state among collinear orders", "method": {"name": "r²SCAN", "program": "dft", "known_error": "On metals of V to Ni other than oxides and halides in our tests, it told rightly whether a magnet has a net moment or is an antiferromagnet in 82 of 96, made strong magnets' net moments 14% too large on average, and gave moments to 13 of 22 that have no magnetic order. Its competing phases and elements may have used any of our builds. Put on one zero, their energies agreed within 0.13 meV per atom in nine of ten, but about one magnetic run in fifty ended in another state."}, "notes": ["The moments are spins alone, and a site's is that within a sphere whose radius is about 0.4 of its atom's shortest bond.", "r²SCAN puts the magnetic metals Cr, Fe and Co too low in energy beside many of their compounds, so one that has been made can seem unstable, most of all where that element is among its competing phases.", "Plain r²SCAN's moments in the antiferromagnetic metals that we tested were about right where the measured ones are large, but 1 to 2 μB too high where those are about 2 μB or less. Plain r²SCAN also gives moments, small or large, to many metals that have no magnetic order."], "caution": "Some of these results are doubtful; see the notes after them.", "structure": {"cell": {"a": 4.161, "c": 10.712}, "sites": [["Ca", "2a", 0, 0, 0], ["Fe", "2c", 0, 0.5, 0.25], ["Pd", "2d", 0, 0.5, 0.75], ["As", "4e", 0, 0, 0.3735]], "relaxed_in": "r²SCAN", "starting_structure": "a calculated one from the Open Quantum Materials Database"}, "values": {"magnetic_order": "antiferromagnetic", "kind_of_order_is_decided_in_this_method": true, "net_moment_μB_per_formula_unit": 0.0, "site_moments_μB": {"Fe": [2.79, -2.79]}, "list_of_orders": [{"order": "the ground state's order (spins opposed in all of the Fe–Fe pairs at 4.17 Å and half at 6.06 Å)", "energy_meV_per_magnetic_atom": -64}, {"order": "parallel spins", "energy_meV_per_magnetic_atom": 0}, {"order": "spins opposed in none of the Fe–Fe pairs at 4.17 Å and all at 6.06 Å", "energy_meV_per_magnetic_atom": 33}, {"order": "spins opposed in half of the Fe–Fe pairs at 4.17 Å and half at 6.06 Å", "energy_meV_per_magnetic_atom": 52}]}, "ground_state": {"method": "r²SCAN", "program": "dft", "energy_above_hull_meV_per_atom": 54}, "notes_on_the_results": {"notes": ["By their coarse meshes of k-points, the list's energies can be several meV off.", "Spins are opposed in all of the Fe–Fe pairs at 4.16 Å and in none at 5.88 Å. The spins form alternating (110) layers, 2.9 Å apart.", "This is the lowest state found from five collinear starts. The list's distances and energies, per Fe, are from rougher runs with fewer k-points, on the structure relaxed from parallel spins. With the two compared states relaxed and with the full k-points, this state lies 81 meV per Fe below parallel spins. The list leaves out the state without moments, which lies at +999."]}}